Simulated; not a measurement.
{"formula": "CaPd6As4", "space_group": "P-6m2", "property": "Bader charges", "method": {"name": "r²SCAN, with Bader's analysis of the density", "program": "our DFT code", "known_error": "In our tests on over 100 crystals, our DFT code's and VASP's mean charges of an element differed by 0.01 e in the median, and by about 0.3 e at most, in perchlorates, where our DFT code's match a calculation with all the electrons."}, "notes": ["Sites are numbered by element in the order of the structure's list, and are given only where an element's atoms differ by 0.05 e or more.", "A Bader charge is not an oxidation state: in a salt it's usually smaller, and in an alloy it also counts how the atoms share the space.", "Our own script averages the atoms' charges, and gives any maximum of the density on a bond between two like atoms of a non-metal or metalloid to those atoms.", "Electrons between the atoms, as in an electride, count as an atom's unless the density has a maximum there."], "values": {"mean_charges_e": {"Ca": 1.42, "Pd": -0.14, "As": -0.15}, "charges_of_unlike_sites_e": {"Pd1": -0.03, "Pd2": -0.24, "As1": -0.02, "As2": -0.19}, "mean_basin_volumes_Å3": {"Ca": 13.2, "Pd": 17.1, "As": 17.6}}, "structure": {"cell": {"a": 7.396, "c": 3.925}, "sites": [["Ca", "1a", 0, 0, 0], ["Pd", "3j", 0.537, 0.463, 0], ["Pd", "3k", 0.1981, 0.8019, 0.5], ["As", "1c", "1/3", "2/3", 0], ["As", "3k", 0.8149, 0.1851, 0.5]], "relaxed_in": "r²SCAN", "starting_structure": "a calculated one from the Alexandria database"}, "ground_state": {"method": "r²SCAN", "program": "our DFT code", "energy_above_hull_meV_per_atom": 31, "magnetic_order": "none"}, "run_times": {"this_property": ["Our DFT code, r²SCAN single point with Bader charges (11 atoms, 637 k-points): 51 s on 4 vCPUs (AMD EPYC)."]}}